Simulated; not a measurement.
{"formula": "AgZnF6", "space_group": "R-3", "property": "relaxed structure and formation energy", "method": {"name": "r²SCAN", "program": "dft", "known_error": "On oxides and halides in our tests, it missed measured formation enthalpies by 0.07 eV per atom and volumes by 1% on average. Its competing phases and elements may have used one too. Put on one zero, their energies agreed within 0.13 meV per atom in nine of ten, but about one magnetic run in fifty ended in another state."}, "notes": ["A learned potential took the relaxation's first steps, and DFT finished it. No distortion of lower symmetry was looked for, except any that an order of spins or orbitals brings, so the crystal may be unstable against one.", "The hull is built from a list of measured and predicted phases of these elements, in the same method. Most of those were relaxed by a learned potential and then loosely by DFT, which in a few left the potential's cell as it was.", "In our tests the cohesive energies of 22 transition metals missed by 0.4 eV per atom on average, and a compound carries its elements' errors in proportion.", "The formation energy is relative to fcc Ag, hcp Zn and F₂ molecules.", "Our list of phases has no other structure of this formula, so none was compared.", "Its gap is called direct or indirect in the zone of the magnetic cell, which is twice as large as the crystal's primitive cell and folds its bands.", "r²SCAN can choose the wrong magnetic order, or give one to a crystal that really has none."], "caution": "Some of these results are doubtful; see the notes after them.", "structure": {"cell": {"a": 5.055, "c": 13.852}, "sites": [["Ag", "3a", 0, 0, 0], ["Zn", "3b", 0, 0, 0.5], ["F", "18f", 0, 0.3606, 0.2494]], "relaxed_in": "r²SCAN", "before_relaxation": {"source": "a calculated one from the Alexandria database", "space_group": "R-3", "cell": {"a": 5.221, "c": 14.014}, "sites": [["Ag", "3a", 0, 0, 0], ["Zn", "3b", 0, 0, 0.5], ["F", "18f", 0.0021, 0.3724, 0.2486]]}}, "values": {"formation_energy_eV_per_atom": -1.566, "energy_above_hull_meV_per_atom": 2, "cohesive_energy_eV_per_atom": 2.77, "band_gap_eV": 0.32, "gap_is_direct": false, "least_direct_gap_eV": 0.43, "density_g_per_cm3": 4.67, "volume_Å3_per_atom": 12.77, "magnetic_order": "antiferromagnetic", "kind_of_order_is_decided_in_this_method": true, "net_moment_μB_per_formula_unit": 0.0, "dimensions_of_bonding": 3, "is_polar": false, "nearest_neighbours_Å": {"Zn–F": 1.98, "Ag–F": 1.99}, "neighbours": {"Ag": "6 F at 1.99 Å [AgF₆ octahedron]", "Zn": "6 F at 1.98 Å [ZnF₆ octahedron]", "F": "1 Zn at 1.98 Å and 1 Ag at 1.99 Å (Zn–F–Ag 139°)"}, "shortest_distances_of_other_pairs_Å": {"Ag–Zn": 3.72}, "lowest_mixture_of_other_formulas": [{"formula": "Ag2ZnF8", "space_group": "P2_1/c", "share_of_atoms": 0.688, "formation_energy_eV_per_atom": -1.566, "structure_is_by_analogy": true}, {"formula": "ZnF2", "space_group": "P4_2/mnm", "share_of_atoms": 0.188, "formation_energy_eV_per_atom": -2.591, "structure_is_from": "the Materials Project"}, {"formula": "F2", "space_group": "C2/c", "share_of_atoms": 0.125, "formation_energy_eV_per_atom": -0.048, "structure_is_from": "the Materials Project"}], "energy_above_that_mixture_meV_per_atom": 2}, "notes_on_the_results": {"notes": ["Through its 6 F, Ag shares corners with 6 Zn. Through its 6 F, Zn shares corners with 6 Ag.", "In its magnetic order, a distortion strains the crystal by up to 2.1% and shifts atoms by up to 0.07 Å, which is averaged out in the structure that is given. Before that averaging, Ag has 6 F (2 at 1.94, 2 at 1.95 and 2 at 2.10 Å).", "Without a U, the gap in r²SCAN of a compound with moments on an open d shell can be several times too narrow."]}, "run_times": {"relaxation_and_ground_state": ["The learned potential PET-MAD, first guess at the structure, which DFT may not use (8 atoms): 15 s on 4 vCPUs (AMD EPYC).", "r²SCAN single point, 7 runs (8 atoms): from 8 s (98 k-points, spin-polarised) to 17 s (392 k-points, spin-polarised, light settings) on 4 vCPUs (AMD EPYC), summing to 85 s.", "r²SCAN single point, 12 runs (spin-polarised): from 6 s (16 atoms, 196 k-points, light settings) to 67 s (32 atoms, 256 k-points) on 16 vCPUs (AMD EPYC), summing to 4.0 min.", "r²SCAN relaxation, 4 runs (spin-polarised): from 11 s (8 atoms, 7×7×7 k-mesh, 7 steps) to 2.0 min (32 atoms, 112 k-points, 13 steps) on 16 vCPUs (AMD EPYC), summing to 3.5 min.", "r²SCAN single point with band energies, 3 runs (16 atoms, 512 k-points, spin-polarised): from 31 s (bands at 45 k-points) to 55 s (bands at 304 k-points) on 16 vCPUs (AMD EPYC), summing to 2.0 min.", "Together these used 2.7 vCPU-hours."]}}